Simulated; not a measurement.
{"formula": "Ca3Ti2O7", "space_group": "Cmcm", "property": "relaxed structure and formation energy", "method": {"name": "r²SCAN", "program": "dft", "known_error": "On oxides and halides in our tests, it missed measured formation enthalpies by 0.07 eV per atom and volumes by 1% on average. Its competing phases and elements may have used any of our builds. Put on one zero, their energies agreed within 0.13 meV per atom in nine of ten, but about one magnetic run in fifty ended in another state."}, "notes": ["A learned potential took the relaxation's first steps, and DFT finished it. No distortion of lower symmetry was looked for, except any that an order of spins or orbitals brings, so the crystal may be unstable against one.", "The hull is built from a list of measured and predicted phases of these elements, in the same method. Most of those were relaxed by a learned potential and then loosely by DFT, which in a few left the potential's cell as it was.", "In our tests the cohesive energies of 22 transition metals missed by 0.4 eV per atom on average, and a compound carries its elements' errors in proportion.", "A label such as Ca1 counts that element's sites, in the structure's order.", "The formation energy is relative to fcc Ca, ω-Ti (lower in r²SCAN than its usual form) and O₂ molecules.", "The gap in r²SCAN is typically 20 to 30% too narrow, by our tests."], "values": {"formation_energy_eV_per_atom": -3.392, "energy_above_hull_meV_per_atom": 20, "cohesive_energy_eV_per_atom": 6.35, "band_gap_eV": 2.69, "gap_is_direct": false, "least_direct_gap_eV": 2.71, "density_g_per_cm3": 3.82, "volume_Å3_per_atom": 11.89, "magnetic_order": "none", "dimensions_of_bonding": 3, "is_polar": false, "nearest_neighbours_Å": {"Ti–O": 1.93, "Ca–O": 2.26}, "neighbours": {"Ca1": "11 O at 2.36 to 2.94 Å [1 more O at 3.13 Å]", "Ca2": "8 O (4 at 2.26 to 2.42 and 4 at 2.72 to 2.73 Å) [1 more O at 3.20 Å]", "Ti": "6 O (3 at 1.93, 2 at 1.96 and 1 at 1.97 Å) [TiO₆ octahedron]", "O1": "2 Ti at 1.97 Å (156° apart) and 3 Ca (1 at 2.36 and 2 at 2.75 Å)", "O2": "2 Ti at 1.96 Å (162° apart) and 4 Ca (2 at 2.49 and 2 at 2.72 Å)", "O3": "2 Ti at 1.93 Å (164° apart) and 4 Ca (2 at 2.42 and 2 at 2.94 Å)", "O4": "1 Ti at 1.93 Å and 4 Ca (1 at 2.26, 1 at 2.31 and 2 at 2.73 Å)"}, "shortest_distances_of_other_pairs_Å": {"Ca–Ti": 3.15, "Ca–Ca": 3.58, "Ti–Ti": 3.83}, "lowest_mixture_of_other_formulas": [{"formula": "Ca2TiO4", "space_group": "Pnma", "share_of_atoms": 0.583, "formation_energy_eV_per_atom": -3.386, "structure_is_by_analogy": true}, {"formula": "CaTiO3", "space_group": "Pnma", "share_of_atoms": 0.417, "formation_energy_eV_per_atom": -3.447, "structure_is_from": "the Materials Project"}], "energy_above_that_mixture_meV_per_atom": 20}, "measured": ["Measured on Ca3Ti2O7 (Cmc21): band gap 3.94 eV (single crystal, 300 K, optical absorption).", "Measured on Ca3Ti2O7 (Cmc21): density 3.75 g/cm³ (annealed at 1200 C).", "Measured on Ca3Ti2O7 (Cmc21): formation enthalpy -4004 kJ/mol (298 K).", "Measured on Ca3Ti2O7 (Cmc21): formation enthalpy -3999.1 kJ/mol (298 K).", "Measured on Ca3Ti2O7 (Cmc21): formation enthalpy -3950.5 kJ/mol (298 K)."], "structure": {"cell": {"a": 19.218, "b": 5.489, "c": 5.41}, "sites": [["Ca", "4c", 0, 0.2415, 0.25], ["Ca", "8g", 0.1864, 0.2354, 0.25], ["Ti", "8g", 0.1002, 0.7469, 0.25], ["O", "4c", 0, 0.6717, 0.25], ["O", "8e", 0.0839, 0, 0], ["O", "8e", 0.3858, 0, 0], ["O", "8g", 0.1986, 0.8175, 0.25]], "relaxed_in": "r²SCAN", "before_relaxation": {"source": "a calculated one from the Open Quantum Materials Database", "space_group": "Cmcm", "cell": {"a": 19.124, "b": 5.508, "c": 5.412}, "sites": [["Ca", "4c", 0, 0.2414, 0.25], ["Ca", "8g", 0.1862, 0.2346, 0.25], ["Ti", "8g", 0.1007, 0.7472, 0.25], ["O", "4c", 0, 0.6657, 0.25], ["O", "8e", 0.083, 0, 0], ["O", "8e", 0.384, 0, 0], ["O", "8g", 0.1999, 0.8221, 0.25]]}}, "notes_on_the_results": {"notes": ["Through its 11 O, Ca1 shares faces with 4 Ca and 6 Ti, edges with 2 Ca and 2 Ti, and corners with 10 Ca. Through its 8 O, Ca2 shares faces with 3 Ca and 3 Ti, edges with 2 Ca and 1 Ti, and corners with 10 Ca and 1 Ti. Through its 6 O, Ti shares faces with 6 Ca, edges with 2 Ca, and corners with 1 Ca and 5 Ti (Ti–O–Ti 156 to 164°).", "Another structure of this formula, one from the Materials Project in space group Cmc2_1, lies 9 meV per atom below the crystal. That structure has a formation energy of −3.401 eV per atom and 11.9 Å³ per atom, and is listed with 24 atoms in its primitive cell. On its own mesh of k-points, that structure's gap is 2.9 eV in r²SCAN. The Materials Project or the COD lists a sample in that space group.", "No moments survive from a start with parallel spins.", "The band gap is indirect, from a point near k = (0, 0.51, 0.32) to the zone-boundary point k = (1, 0, 0). The least direct gap lies at Γ. Here k is in the reciprocal axes of the conventional cell."]}, "run_times": {"relaxation_and_ground_state": ["The learned potential PET-MAD, first guess at the structure, which DFT may not use (24 atoms): 21 s on 4 vCPUs (AMD EPYC).", "r²SCAN single point, 2 runs (24 atoms): 19 s (36 k-points, spin-polarised) and 24 s (128 k-points) on 4 vCPUs (AMD EPYC).", "r²SCAN relaxation (24 atoms, 36 k-points, 5 steps): 12 s on 16 vCPUs (AMD EPYC).", "r²SCAN single point with band energies (24 atoms, 36 k-points, bands at 63 k-points): 14 s on 16 vCPUs (AMD EPYC).", "r²SCAN single point with band energies (24 atoms, 36 k-points, bands at 19 k-points): 15 s on 4 vCPUs (AMD EPYC).", "Together these used 12 vCPU-minutes."]}}